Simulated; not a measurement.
{"formula": "Hg3CdTe4", "space_group": "P-43m", "property": "core-level shift in X-ray photoemission", "of": {"line": "Hg 4f", "reference": "mercury, in space group 166"}, "method": {"name": "r²SCAN without spin–orbit coupling, with a core electron taken out of one atom in a supercell of 32 atoms, and the valence electrons relaxed (ΔSCF). Our own script subtracts the reference crystal's result", "program": "VASP 6.6.1", "known_error": "In our tests on 43 lines of metals it missed the measured shifts by 0.3 eV on average, and Pd's and Pt's in intermetallics were about 0.6 too high."}, "notes": ["A positive shift is a higher binding energy than the reference's. The initial-state part is from the level's depth in the ground state, and the screening part is positive where the hole is screened less well than in the reference. Satellites, vibrations and surfaces are left out.", "The level's depth is from the crystal's own cell, and the screening part from two runs of the supercell with the same settings, with the hole and without. There the hole's atom is a species of its own, and the others may have softer PAW files.", "The reference was calculated at its measured structure."], "caution": "Some of these results are doubtful; see the notes after them.", "structure": {"cell": {"a": 6.525}, "sites": [["Hg", "3c", 0, 0.5, 0.5], ["Cd", "1a", 0, 0, 0], ["Te", "4e", 0.2496, 0.2496, 0.2496]], "relaxed_in": "r²SCAN+rVV10", "starting_structure": "a calculated one from the Materials Project"}, "values": {"binding_energy_from_the_fermi_level_eV": 99.75, "binding_energy_shift_eV": -0.15, "initial_state_part_eV": -0.38, "screening_part_eV": 0.23, "counted_from": "the Fermi level", "reference_counted_from": "the Fermi level"}, "ground_state": {"method": "r²SCAN+rVV10", "program": "our DFT code", "energy_above_hull_meV_per_atom": 4, "magnetic_order": "none"}, "notes_on_the_results": {"notes": ["The crystal has too few states at the Fermi level to take the hole's electron, so the supercell is left charged, with no correction for that. The energies may be too low by 0.1 to 0.3 eV.", "The remaining notes are on the crystal's structure and ground state.", "The ground state's bands, in r²SCAN+rVV10, touch or overlap only slightly, and that functional can close a real gap."]}, "run_times": {"this_property": ["VASP, r²SCAN ground state with its core levels, 2 runs: 39 s (1 atom, 22×22×22 k-mesh) and 70 s (8 atoms, 500 k-points) on 16 vCPUs (AMD EPYC).", "VASP, r²SCAN ΔSCF core-level binding energy from a ground state and a core-hole run, 3 runs: from 3.9 min (32 atoms, 3×3×3 k-mesh) to 4.9 min (27 atoms, 50 k-points) on 16 vCPUs (AMD EPYC), summing to 13 min.", "Together these used 3.8 vCPU-hours.", "Its runs, timed or not, include those on its reference."]}}